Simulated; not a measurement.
{"series": "HfSSe (Se–Hf–S from the bottom) on one layer, antiparallel, on a common lattice", "what_changes": "the lower layer", "about": "These values are gathered from the members' own records, and the series may have further members that aren't given here. A pair of members is compared in the methods that have both. The methods disagree on it if two put it in opposite orders, each by more than any stated margin, and it's otherwise too close to tell if one is within that margin. Signs are counted likewise. A percentage is null where the mean size is within the margin. Agreement between methods doesn't show that they're right.", "quantities": [{"quantity": "the size of the change in the potential's step between the two hollow stackings, in mV", "methods_and_checks": ["Plane-wave PAW DFT in VASP, for free-standing layers with static nuclei, each in its method's own structure. Any values in HSE06 or the RPA are instead single points on the r²SCAN+rVV10 structures. Each layer's type of structure is assumed, and it may never have been made in that form. r²SCAN+rVV10's steps are 10% off measured ones in bilayers and 20% in thicker stacks, for BN and dichalcogenides. It puts MoS₂'s above those of WS₂, MoSe₂ and WSe₂, where the one study of all four puts it lowest. Barriers, binding energies and gaps weren't checked against measurements, and the one wall's width that was is 51% too large. "], "members": [{"member": "GaSe", "r²SCAN+rVV10": 44.0, "LDA": 70.5, "HSE06-D3(BJ)": 33.3}, {"member": "HfSSe (S–Hf–Se from the bottom)", "r²SCAN+rVV10": 130.9, "LDA": 233.0, "HSE06-D3(BJ)": 114.1}, {"member": "HfSe₂", "note": "In rev-vdW-DF2 with spin–orbit coupling and LDA a gap is under 0.15 eV, or closed. So small a gap is rough, since the k-mesh and the smearing can move it by a few hundredths of an eV or more. Its own record lists a doubt.", "r²SCAN+rVV10": 127.0, "LDA": 228.6, "HSE06-D3(BJ)": 110.0}, {"member": "HfS₂", "r²SCAN+rVV10": 94.8, "LDA": 179.6, "HSE06-D3(BJ)": 77.4}, {"member": "SnS₂", "r²SCAN+rVV10": 96.6, "LDA": 181.8, "HSE06-D3(BJ)": 78.4}, {"member": "ZrS₂", "r²SCAN+rVV10": 97.5, "LDA": 187.2, "HSE06-D3(BJ)": 79.1}], "agreement": {"margin": 1.0, "all methods": {"on_each_member's_sign": {"agree": 6, "disagree": 0}, "on_each_pair's_order": {"agree": 13, "disagree": 1, "too_close_to_tell": 1}}, "LDA against r²SCAN+rVV10": {"on_each_member's_sign": {"agree": 6, "disagree": 0}, "on_each_pair's_order": {"agree": 14, "disagree": 0, "too_close_to_tell": 1}, "mean_difference": 81.6, "mean_absolute_difference_as_percent_of_the_mean_size": 82.9, "mean_absolute_difference_in_changes_between_members_as_percent_of_their_mean_size": 81.4}, "HSE06-D3(BJ) against r²SCAN+rVV10": {"on_each_member's_sign": {"agree": 6, "disagree": 0}, "on_each_pair's_order": {"agree": 13, "disagree": 0, "too_close_to_tell": 2}, "mean_difference": -16.4, "mean_absolute_difference_as_percent_of_the_mean_size": 16.7, "mean_absolute_difference_in_changes_between_members_as_percent_of_their_mean_size": 8.1}}}, {"quantity": "the barrier to sliding out of the lower hollow, in meV per cell"}, {"quantity": "the binding energy, in meV/Å²"}, {"quantity": "the spacing in the lower hollow, in Å", "methods_and_checks": ["Plane-wave PAW DFT in VASP, for free-standing layers with static nuclei, each in its method's own structure. Any values in HSE06 or the RPA are instead single points on the r²SCAN+rVV10 structures. Each layer's type of structure is assumed, and it may never have been made in that form. r²SCAN+rVV10's steps are 10% off measured ones in bilayers and 20% in thicker stacks, for BN and dichalcogenides. It puts MoS₂'s above those of WS₂, MoSe₂ and WSe₂, where the one study of all four puts it lowest. Barriers, binding energies and gaps weren't checked against measurements, and the one wall's width that was is 51% too large. "], "members": [{"member": "GaSe", "r²SCAN+rVV10": 3.196, "LDA": 2.944}, {"member": "HfSSe (S–Hf–Se from the bottom)", "r²SCAN+rVV10": 3.203, "LDA": 2.974}, {"member": "HfSe₂", "note": "In rev-vdW-DF2 with spin–orbit coupling and LDA a gap is under 0.15 eV, or closed. So small a gap is rough, since the k-mesh and the smearing can move it by a few hundredths of an eV or more. Its own record lists a doubt.", "r²SCAN+rVV10": 3.197, "LDA": 2.966}, {"member": "HfS₂", "r²SCAN+rVV10": 3.147, "LDA": 2.934}, {"member": "SnS₂", "r²SCAN+rVV10": 3.104, "LDA": 2.841}, {"member": "ZrS₂", "r²SCAN+rVV10": 3.126, "LDA": 2.903}], "agreement": {"margin": 0.005, "all methods": {"on_each_member's_sign": {"agree": 6, "disagree": 0}, "on_each_pair's_order": {"agree": 14, "disagree": 0, "too_close_to_tell": 1}}, "LDA against r²SCAN+rVV10": {"on_each_member's_sign": {"agree": 6, "disagree": 0}, "on_each_pair's_order": {"agree": 14, "disagree": 0, "too_close_to_tell": 1}, "mean_difference": -0.235, "mean_absolute_difference_as_percent_of_the_mean_size": 7.4, "mean_absolute_difference_in_changes_between_members_as_percent_of_their_mean_size": 44.8}}}, {"quantity": "the gap in the hollow that is lower in r²SCAN+rVV10, in eV", "methods_and_checks": ["Plane-wave PAW DFT in VASP, for free-standing layers with static nuclei, each in its method's own structure. Any values in HSE06 or the RPA are instead single points on the r²SCAN+rVV10 structures. Each layer's type of structure is assumed, and it may never have been made in that form. r²SCAN+rVV10's steps are 10% off measured ones in bilayers and 20% in thicker stacks, for BN and dichalcogenides. It puts MoS₂'s above those of WS₂, MoSe₂ and WSe₂, where the one study of all four puts it lowest. Barriers, binding energies and gaps weren't checked against measurements, and the one wall's width that was is 51% too large. "], "members": [{"member": "GaSe", "r²SCAN+rVV10": 0.993, "LDA": 0.575, "HSE06": 1.402}, {"member": "HfSSe (S–Hf–Se from the bottom)", "r²SCAN+rVV10": 1.074, "LDA": 0.386, "HSE06": 1.47}, {"member": "HfSe₂", "note": "In rev-vdW-DF2 with spin–orbit coupling and LDA a gap is under 0.15 eV, or closed. So small a gap is rough, since the k-mesh and the smearing can move it by a few hundredths of an eV or more. Its own record lists a doubt.", "r²SCAN+rVV10": 0.766, "LDA": 0.085, "HSE06": 1.135}, {"member": "HfS₂", "r²SCAN+rVV10": 1.028, "LDA": 0.388, "HSE06": 1.411}, {"member": "SnS₂", "r²SCAN+rVV10": 0.897, "LDA": 0.395, "HSE06": 1.347}, {"member": "ZrS₂", "r²SCAN+rVV10": 0.93, "LDA": 0.372, "HSE06": 1.324}]}]}